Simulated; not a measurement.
{"material": "amorphous SiO₂/largely crystalline HfO₂ with an oxide layer of 50% Li and 50% Lu", "family": "dipole layers between amorphous silica and largely crystalline hafnia", "design": {"dopant": "Li", "codopant": "Lu", "share": 50}, "added_cations_1e14_per_cm2": {"Li": 3.63, "Lu": 3.63}, "method": "Learned potentials made this structure. NEP89 quenched the two films, and PET-MAD relaxed them, and then, with every mass set to 25 u, melted the middle of the stack at 5000 K, held it at 3200 K for 4.5 ps, cooled it to 1400 K in 9 ps and then to 100 K, and relaxed it. r²SCAN at 500 eV (PAW, Γ point, dipole correction) then relaxed it for up to 12 steps, towards 0.12 eV/Å. Atoms tagged 0 stayed where the potentials put them, and those tagged 2 moved as one body. The undoped stacks' and crystalline oxides' values were calculated beforehand in the DFT code, with the same PAW files. A threshold shift is the vacuum step of a blank, which is the same stack with a layer of HfO₂, less this stack's.", "check_against_measurements": "This method missed its check: for six elements, differences between mean shifts were 0.32 V off, where 0.25 was allowed and predicting no change gives 0.44. That supports a large change's direction, and not its size. The other quantities are unchecked. No measured shift was compared for Li. No measured shift was compared for Lu.", "limits": "There is no silicon channel, gate metal or fixed charge, and the layer was put at the interface by hand. The potentials have no explicit long-range electrostatics. PET-MAD's energies favour large dipoles more than r²SCAN's do, so it probably exaggerates differences between layers. The slab's free faces can set its gap. The melt's height is fixed by an assumed volume for each oxide, which the added thickness mostly repeats.", "note": "This is one small glass. Its step scatters from glass to glass by 0.6 to 1.2 V, depending on the layer, so only the mean of many is a prediction. A state's shares are as the DFT code divides it among the atoms, and another division would give other shares.", "zero_of_the_shifts": "The blank only adds HfO₂ to HfO₂, which should shift nothing, yet its vacuum step lies 0.26 ± 0.05 V from that of the stack with no layer, for an unknown cause. So the zero of these shifts is unsure by about that much, and those from the blank were mostly more negative than the measured ones.", "threshold_shift_of_all_cells_V": {"mean": -0.632, "standard_error": 0.084, "cells": 128, "mean_from_the_stack_with_no_layer": -0.367}, "r2SCAN": {"vacuum_step_hafnia_less_silica_eV": -0.002, "slab_gap_eV": 3.935, "highest_filled_state_shares": {"Si": 0.0, "O": 0.95, "Hf": 0.03, "Lu": 0.0, "Li": 0.01}, "lowest_empty_state_shares": {"Si": 0.29, "O": 0.65, "Hf": 0.02, "Lu": 0.02, "Li": 0.02}, "threshold_shift_V": -1.506, "largest_force_left_eV_per_angstrom": 0.104, "dopants": {"Li": {"effective_coordination_number": 2.98, "oxygen_bond_angstrom": 1.987, "share_of_its_oxygens_on_Si": 0.42, "share_of_its_oxygens_on_Hf": 0.75}, "Lu": {"effective_coordination_number": 4.85, "oxygen_bond_angstrom": 2.168, "share_of_its_oxygens_on_Si": 0.53, "share_of_its_oxygens_on_Hf": 0.58}}, "Si_O_Si_bridges": 40, "oxygens_on_one_Si": 15, "O_O_bonds": 0}, "structure_from_the_learned_potentials": {"cell_angstrom": [10.5, 10.5, 29.0], "elements": "Si O O O O O O Si O Si O O Si O Si Si O O O O O O O Si O Si Si Si O Si O O Si O Si O O O Si Si O O O O O O Si Si O O O O O O Si Si O O O O O Si Si O O O O Si O Si O Si O Hf Hf O Hf Hf Hf O O Hf Hf O O Hf Hf O Hf O O O O O O O Hf O Hf Hf O O O Hf O O O O O O Hf O O Hf O O O Hf O O O Hf O O O Hf O Hf O O O O O O O Hf Hf O Hf Hf O O O O Lu Li Li O O O O O Lu O O Lu Li Li Lu O", "tags": "0001010101010001011001101010100111000001011010011110001100101100101111101222212122212212112121222111122122112211111112222221122111212121122121111111111111111111", "positions_angstrom": [[4.192, 7.309, 6.581], [10.113, 2.678, 7.257], [5.676, 0.878, 5.459], [5.816, 3.408, 11.832], [7.445, 2.252, 6.965], [4.955, 7.367, 13.115], [2.158, 2.069, 6.736], [6.317, 9.475, 11.456], [2.629, 6.923, 6.354], [0.57, 0.661, 12.009], [1.363, 6.406, 8.682], [0.159, 5.091, 10.866], [7.486, 5.762, 8.916], [6.693, 7.176, 8.803], [5.198, 10.013, 6.278], [8.578, 0.285, 10.083], [8.448, 8.192, 6.715], [7.598, 4.982, 10.303], [1.534, 9.824, 12.138], [10.499, 6.681, 6.314], [5.989, 3.708, 5.591], [3.575, 3.126, 10.583], [2.696, 7.45, 11.959], [3.377, 1.341, 7.532], [5.448, 10.395, 12.491], [1.363, 6.176, 7.054], [9.306, 5.322, 15.747], [5.959, 2.256, 6.342], [3.425, 0.579, 14.813], [1.162, 3.162, 7.417], [6.44, 9.789, 7.3], [7.898, 5.827, 15.097], [0.563, 6.317, 10.055], [9.838, 0.148, 11.055], [8.837, 1.728, 7.562], [5.156, 6.067, 6.222], [8.263, 9.516, 9.118], [6.666, 4.734, 7.962], [5.213, 7.354, 9.419], [1.273, 8.228, 12.039], [4.788, 8.552, 5.675], [3.634, 2.491, 13.063], [4.648, 6.324, 10.518], [4.737, 2.256, 7.442], [7.249, 0.323, 11.019], [1.644, 3.34, 8.973], [6.424, 5.077, 6.368], [4.027, 2.115, 14.604], [6.982, 1.508, 19.311], [3.756, 5.034, 12.493], [0.129, 1.314, 13.377], [8.926, 6.031, 8.232], [8.643, 1.626, 9.17], [3.774, 10.405, 6.948], [4.19, 3.549, 12.003], [7.211, 4.349, 11.773], [4.245, 7.67, 8.179], [7.83, 5.786, 5.867], [5.415, 8.774, 10.292], [1.404, 4.589, 6.731], [0.379, 7.718, 13.248], [10.246, 7.94, 14.739], [8.938, 6.659, 6.722], [8.978, 0.225, 6.95], [10.422, 6.495, 15.446], [2.813, 1.052, 9.029], [0.508, 7.803, 10.644], [2.342, 2.292, 9.983], [1.33, 1.807, 11.128], [4.06, 6.556, 12.054], [7.264, 8.448, 12.234], [8.029, 9.513, 7.507], [6.231, 0.008, 17.194], [9.526, 1.521, 23.114], [4.278, 9.354, 22.013], [0.779, 7.915, 23.537], [6.027, 1.519, 23.115], [7.831, 9.729, 16.153], [9.526, 6.77, 23.113], [4.272, 9.762, 19.935], [2.528, 8.238, 21.721], [7.776, 9.357, 22.016], [2.528, 6.767, 23.11], [4.288, 4.187, 19.834], [0.774, 5.474, 23.48], [0.777, 4.104, 22.011], [9.435, 5.034, 19.222], [7.772, 5.477, 23.486], [2.373, 10.489, 19.447], [9.658, 3.016, 18.387], [7.778, 2.669, 23.54], [2.096, 4.457, 17.781], [6.027, 2.99, 21.725], [0.437, 6.587, 19.085], [7.778, 7.918, 23.541], [4.276, 7.915, 23.539], [7.776, 4.107, 22.014], [5.959, 3.633, 17.468], [7.042, 7.207, 13.871], [6.117, 10.038, 19.145], [5.189, 6.205, 16.204], [2.527, 2.987, 21.719], [4.275, 2.666, 23.539], [4.514, 7.816, 17.075], [7.772, 0.228, 23.489], [9.515, 0.268, 21.529], [8.68, 8.358, 14.592], [8.307, 6.726, 19.557], [0.78, 2.666, 23.538], [2.523, 0.263, 21.528], [2.181, 5.665, 19.396], [7.691, 4.146, 19.914], [3.52, 6.584, 18.252], [1.316, 2.64, 18.16], [3.003, 1.719, 18.665], [0.814, 4.149, 19.918], [8.945, 8.575, 17.348], [0.778, 9.354, 22.012], [9.526, 8.242, 21.725], [6.022, 0.267, 21.529], [0.774, 0.225, 23.482], [4.277, 4.105, 22.012], [2.524, 5.513, 21.527], [3.474, 3.169, 15.637], [9.75, 3.859, 15.245], [6.027, 6.767, 23.113], [6.021, 5.516, 21.527], [6.026, 3.269, 19.373], [0.746, 9.199, 19.902], [8.064, 0.71, 14.706], [4.278, 0.224, 23.484], [8.014, 9.579, 19.822], [6.028, 8.24, 21.725], [2.761, 9.453, 17.763], [9.515, 5.517, 21.528], [2.098, 10.118, 16.055], [9.088, 1.266, 19.103], [9.527, 2.991, 21.725], [2.527, 1.518, 23.112], [9.529, 8.19, 19.158], [4.277, 5.473, 23.483], [6.176, 8.644, 15.221], [1.134, 1.415, 16.514], [8.928, 0.713, 17.231], [9.858, 1.796, 15.32], [6.282, 1.883, 16.463], [6.932, 5.453, 16.717], [6.952, 5.622, 12.666], [8.244, 3.208, 12.266], [3.283, 8.491, 15.499], [0.483, 9.218, 15.404], [8.938, 5.321, 17.324], [4.551, 9.295, 14.071], [0.599, 1.153, 19.374], [5.914, 8.154, 18.45], [4.104, 4.587, 16.991], [10.091, 3.672, 12.01], [6.476, 6.89, 19.944], [6.974, 1.536, 13.07], [5.643, 1.984, 14.646]]}, "structure_after_r2SCAN": {"cell_angstrom": [10.5, 10.5, 29.0], "elements": "Si O O O O O O Si O Si O O Si O Si Si O O O O O O O Si O Si Si Si O Si O O Si O Si O O O Si Si O O O O O O Si Si O O O O O O Si Si O O O O O Si Si O O O O Si O Si O Si O Hf Hf O Hf Hf Hf O O Hf Hf O O Hf Hf O Hf O O O O O O O Hf O Hf Hf O O O Hf O O O O O O Hf O O Hf O O O Hf O O O Hf O O O Hf O Hf O O O O O O O Hf Hf O Hf Hf O O O O Lu Li Li O O O O O Lu O O Lu Li Li Lu O", "tags": "0001010101010001011001101010100111000001011010011110001100101100101111101222212122212212112121222111122122112211111112222221122111212121122121111111111111111111", "positions_angstrom": [[4.192, 7.309, 6.581], [10.113, 2.678, 7.257], [5.676, 0.878, 5.459], [5.757, 3.391, 11.801], [7.445, 2.252, 6.965], [4.784, 7.429, 13.036], [2.158, 2.069, 6.736], [6.254, 9.486, 11.429], [2.629, 6.923, 6.354], [0.544, 0.628, 12.008], [1.363, 6.406, 8.682], [0.151, 5.057, 10.835], [7.486, 5.762, 8.916], [6.693, 7.176, 8.803], [5.198, 10.013, 6.278], [8.546, 0.288, 10.089], [8.448, 8.192, 6.715], [7.588, 4.976, 10.298], [1.477, 9.763, 12.113], [10.499, 6.681, 6.314], [5.989, 3.708, 5.591], [3.549, 3.135, 10.546], [2.523, 7.322, 11.804], [3.377, 1.341, 7.532], [5.363, 10.404, 12.44], [1.363, 6.176, 7.054], [9.102, 5.296, 15.699], [5.959, 2.256, 6.342], [3.235, 0.604, 14.773], [1.162, 3.162, 7.417], [6.44, 9.789, 7.3], [7.699, 5.802, 15.034], [0.533, 6.303, 10.045], [9.802, 0.143, 11.056], [8.837, 1.728, 7.562], [5.156, 6.067, 6.222], [8.263, 9.516, 9.118], [6.666, 4.734, 7.962], [5.213, 7.354, 9.419], [1.148, 8.177, 11.999], [4.788, 8.552, 5.675], [3.56, 2.479, 13.01], [4.615, 6.318, 10.485], [4.737, 2.256, 7.442], [7.201, 0.328, 10.996], [1.644, 3.34, 8.973], [6.424, 5.077, 6.368], [3.883, 2.111, 14.57], [6.702, 1.455, 19.24], [3.694, 5.024, 12.461], [0.106, 1.272, 13.381], [8.926, 6.031, 8.232], [8.643, 1.626, 9.17], [3.774, 10.405, 6.948], [4.137, 3.547, 11.977], [7.135, 4.358, 11.761], [4.245, 7.67, 8.179], [7.83, 5.786, 5.867], [5.375, 8.794, 10.244], [1.404, 4.589, 6.731], [0.283, 7.675, 13.232], [10.094, 7.903, 14.703], [8.938, 6.659, 6.722], [8.978, 0.225, 6.95], [10.235, 6.461, 15.421], [2.813, 1.052, 9.029], [0.337, 7.786, 10.614], [2.32, 2.279, 9.985], [1.327, 1.754, 11.12], [3.949, 6.543, 11.99], [7.185, 8.44, 12.188], [8.029, 9.513, 7.507], [6.012, -0.072, 17.141], [9.245, 1.483, 23.076], [3.997, 9.317, 21.975], [0.498, 7.878, 23.5], [5.746, 1.482, 23.077], [7.648, 9.702, 16.105], [9.245, 6.733, 23.075], [3.998, 9.718, 19.895], [2.247, 8.2, 21.683], [7.495, 9.32, 21.978], [2.247, 6.729, 23.072], [4.012, 4.173, 19.761], [0.493, 5.437, 23.442], [0.496, 4.066, 21.974], [9.169, 4.987, 19.177], [7.491, 5.439, 23.449], [2.104, 10.437, 19.416], [9.4, 2.973, 18.341], [7.497, 2.632, 23.502], [1.842, 4.403, 17.746], [5.746, 2.952, 21.687], [0.165, 6.53, 19.054], [7.497, 7.881, 23.503], [3.996, 7.878, 23.501], [7.495, 4.069, 21.977], [5.725, 3.603, 17.452], [6.885, 7.217, 13.824], [5.854, 9.979, 19.107], [4.949, 6.186, 16.197], [2.246, 2.95, 21.682], [3.994, 2.628, 23.501], [4.237, 7.785, 17.05], [7.491, 0.19, 23.451], [9.234, 0.23, 21.492], [8.533, 8.312, 14.531], [8.034, 6.669, 19.488], [0.499, 2.628, 23.5], [2.242, 0.225, 21.49], [1.913, 5.612, 19.358], [7.424, 4.087, 19.872], [3.197, 6.582, 18.196], [1.06, 2.598, 18.16], [2.745, 1.681, 18.66], [0.552, 4.093, 19.879], [8.721, 8.55, 17.319], [0.497, 9.316, 21.974], [9.245, 8.204, 21.687], [5.741, 0.229, 21.491], [0.493, 0.187, 23.444], [3.996, 4.067, 21.974], [2.243, 5.475, 21.49], [3.317, 3.187, 15.568], [9.555, 3.845, 15.167], [5.746, 6.73, 23.076], [5.74, 5.478, 21.489], [5.754, 3.222, 19.352], [0.485, 9.147, 19.862], [7.938, 0.656, 14.617], [3.997, 0.187, 23.446], [7.739, 9.526, 19.784], [5.747, 8.203, 21.688], [2.518, 9.446, 17.706], [9.234, 5.479, 21.49], [1.899, 10.119, 16.0], [8.818, 1.235, 19.051], [9.246, 2.954, 21.687], [2.246, 1.48, 23.074], [9.269, 8.136, 19.138], [3.996, 5.436, 23.445], [6.029, 8.627, 15.147], [0.93, 1.4, 16.479], [8.694, 0.711, 17.16], [9.688, 1.774, 15.278], [6.059, 1.85, 16.511], [6.696, 5.388, 16.652], [6.77, 5.644, 12.593], [8.172, 3.242, 12.291], [3.105, 8.522, 15.429], [0.296, 9.192, 15.373], [8.704, 5.271, 17.265], [4.41, 9.347, 14.044], [0.318, 1.092, 19.341], [5.634, 8.104, 18.425], [3.861, 4.566, 17.006], [10.019, 3.747, 12.088], [6.204, 6.834, 19.89], [6.846, 1.546, 13.048], [5.494, 1.923, 14.645]]}, "run_times": ["melt and quench of 2 cells with the learned potential PET-MAD, 64 runs (160 atoms): 1,886 to 5,383 s each on 4 vCPUs (AMD EPYC, Intel Xeon).", "r²SCAN relaxation, 128 runs (160 atoms): 102 to 1,441 s each on 16 vCPUs (AMD EPYC, Intel Xeon).", "HSE06 single point, 4 runs (160 atoms): 375 to 519 s each on 16 vCPUs (AMD EPYC)."]}